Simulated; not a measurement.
{"formula": "TaS2", "space_group": "P6_3/mmc", "property": "Bader charges", "method": {"name": "r²SCAN+rVV10, with Bader's analysis of the density", "program": "our DFT code", "known_error": "In our tests on over 100 crystals, our DFT code's and VASP's mean charges of an element differed by 0.01 e in the median, and by about 0.3 e at most, in perchlorates, where our DFT code's match a calculation with all the electrons."}, "notes": ["A Bader charge is not an oxidation state: in a salt it's usually smaller, and in an alloy it also counts how the atoms share the space.", "Our own script averages the atoms' charges, and gives any maximum of the density on a bond between two like atoms of a non-metal or metalloid to those atoms.", "The values leave out spin–orbit coupling.", "The remaining notes are on the crystal's structure and ground state.", "The ground state's two gaps alone don't show whether spin–orbit coupling has inverted the bands.", "The magnetic orders were compared without spin–orbit coupling, which is strong on Ta, and can change which is lowest.", "r²SCAN+rVV10 can choose the wrong magnetic order, or give one to a crystal that really has none."], "caution": "The crystal's structure or ground state is in some doubt; see the notes after the results.", "structure": {"cell": {"a": 3.324, "c": 12.227}, "sites": [["Ta", "2b", 0, 0, 0.25], ["S", "4f", "1/3", "2/3", 0.1226]], "relaxed_in": "r²SCAN+rVV10", "starting_structure": "a measured one from the Crystallography Open Database"}, "values": {"mean_charges_e": {"Ta": 1.86, "S": -0.93}, "mean_basin_volumes_Å3": {"Ta": 12.6, "S": 22.9}}, "ground_state": {"method": "r²SCAN+rVV10", "program": "our DFT code", "energy_above_hull_meV_per_atom": 0, "magnetic_order": "antiferromagnetic"}, "notes_on_the_results": {"notes": ["The remaining notes are on the crystal's structure and ground state.", "In its magnetic order, a distortion shifts atoms by up to 0.01 Å, which is averaged out in the structure that is given.", "Calculated moments can open a gap as narrow as this crystal's in one that is really a metal, as r²SCAN's do in TaSe₂, though a real gap may also be wider."]}, "run_times": {"this_property": ["Our DFT code, r²SCAN+rVV10 single point with Bader charges (24 atoms, 256 k-points, spin-polarised): 1.9 min on 16 vCPUs (Intel Xeon)."]}}